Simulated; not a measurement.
{"formula": "KPO2F2", "space_group": "Pnma", "property": "effective masses", "method": {"name": "r²SCAN without spin–orbit coupling or phonons, as the bare bands' conductivity masses, averaged over each edge's carriers at 300 K", "program": "The DFT code and BoltzTraP2 26.3.1", "known_error": "We have no test on bands as narrow as its holes', whose masses depend strongly on the functional, and whose real carriers often hop as small polarons, while in our tests the electrons' masses of 12 semiconductors were 8% off HSE06's."}, "notes": ["A carrier's mass is the harmonic mean over directions.", "The distance to the next band is the least at one k-point, among the states within 0.1 eV of the edge.", "Values are capped at 50 mₑ. A heavier mass is only rough, and the interpolation's noise can make it far too light.", "Coordinates of k are in the reciprocal axes of the conventional cell.", "The remaining notes are on the crystal's structure and ground state.", "The gap in r²SCAN is typically 20 to 30% too narrow, by our tests."], "values": {"electron_mass_mₑ": 0.58, "electron_masses_by_direction_mₑ": {"along a": 0.54, "along c": 0.58, "along b": 0.6}, "electron_density_of_states_mass_mₑ": 0.57, "effective_density_of_conduction_states_at_300_K_per_cm3": 1.1e+19, "conduction_bottom_at": "Γ", "distance_to_the_next_conduction_band_eV": 1.89, "hole_mass_mₑ": 8.0, "hole_masses_by_direction_mₑ": {"along b": 3.8, "along c": 10, "along a": "over 50"}, "hole_density_of_states_mass_mₑ": 14, "effective_density_of_valence_states_at_300_K_per_cm3": 1.2e+21, "valence_top_at": "zone-boundary point k = (0.5, 0, 0.5)", "distance_to_the_next_valence_band_eV": 0.0}, "structure": {"cell": {"a": 7.803, "b": 6.218, "c": 7.624}, "sites": [["K", "4c", 0.145, 0.25, 0.1396], ["P", "4c", 0.1012, 0.25, 0.6902], ["O", "8d", 0.1039, 0.0419, 0.7834], ["F", "4c", 0.2492, 0.25, 0.5501], ["F", "4c", 0.4479, 0.25, 0.9442]], "relaxed_in": "r²SCAN", "starting_structure": "a measured one from the Crystallography Open Database"}, "ground_state": {"method": "r²SCAN", "program": "dft", "energy_above_hull_meV_per_atom": 4, "magnetic_order": "none"}, "notes_on_the_results": {"notes": ["Holes, whose edge lies at the zone-boundary point k = (0.5, 0, 0.5): 3.80 mₑ along b, 9.98 along c and 75 along a, with a harmonic mean of 7.97. Their density-of-states mass, with all bands and valleys, is 13.5 mₑ. Two bands meet at the edge."]}, "run_times": {"this_property": ["r²SCAN single point with band energies, 5 runs (24 atoms, 36 k-points): from 11 s (bands at 39 k-points) to 23 s (bands at 320 k-points) on 16 vCPUs (AMD EPYC), summing to 82 s.", "r²SCAN single point with band energies (24 atoms, 36 k-points, bands at 1 k-point): 10 s on 4 vCPUs (AMD EPYC).", "BoltzTraP2, band interpolation and Boltzmann transport (24 atoms, 7 bands, 276 irreducible k-points): 4 s on 4 vCPUs (Intel Xeon).", "Together these used 23 vCPU-minutes."]}}